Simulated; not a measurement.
{"material": "amorphous Mg₀.₈B₀.₂O₁.₁ on GaN", "family": "amorphous insulators on GaN and silicon carbide", "design": {"channel": "GaN", "host": "Mg", "guest": "B", "share": 0.2, "nitrogen": 0}, "what": "one cell of amorphous Mg₀.₈B₀.₂O₁.₁", "formula": "Mg48B12O66", "method": "Quenched from the melt with the learned potential PET-MAD, which also gave the vibrations, and relaxed with its cell in r²SCAN (our DFT code). The gap with vibrations is from one snapshot, so its difference from the gap at rest is noisy. A gap is at Γ. It passes over one filled level for every 20 anions, and up to as many empty ones that are spread over fewer than ten atoms. The optical permittivity is from r²SCAN in VASP.", "check_against_measurements": {"summary": "Barriers for holes were compared with 18 photoemission values from three groups, mostly of simple oxides on GaN. A change of insulator within one group's values was 0.63 eV off, against 1.03 eV for predicting no change, but among the metal oxides alone it was hardly better than predicting no change. Barriers for electrons failed the same check (1.6 eV off, no better than no change), and oxynitrides, the interface's own dipole and the other properties are unchecked.", "properties": {"barrier for holes": {"bar": "missed, with an error in a change of 0.63 eV, where 0.5 was allowed and predicting no change gives 1.03", "least_change_taken_as_resolved": "0.65 eV"}}, "failed": {"barrier for electrons": "an error in a change of 1.63 eV, against a bar of 0.50 and 1.60 for predicting no change"}}, "known_limit": "Against 12 measured cases on GaN and SiC, ten of this method's conduction edges were within about 0.8 eV, as often high as low. MgO's was about 3 eV too low, and that of an oxide of Al and Ti 1.5 eV too high. So a change in the barrier for electrons between insulators was no better than predicting none.", "caveats": ["By our own rule, a cell is partly crystallised if its cations' strongest Bragg peak is over half a perfect crystal's. Glassy ones have 0.15 to 0.4 of it, and some lie between.", "The hybrid's gaps of these glasses can miss those of real films by about 2 eV either way. Silica's is 9.9 eV against a measured 8.9 (Afanas'ev and Stesmans, 2000), and MgO's barriers on GaN are 2.3 eV for holes and 0.1 for electrons, against a measured 1.2 and 2.8 (Supardan and colleagues, 2019)."], "quench_ps": 13.8, "partly_crystallised": false, "density_g_cm3": 2.75, "optical_permittivity_zz": 2.689, "gap_ev": {"r2scan": 3.903, "hse06": 4.956, "dielectric_dependent_pbe0": 6.854, "dielectric_dependent_pbe0_with_vibrations": 6.476}, "cations": {"B": {"anions_around": 3.25, "median_bond_angstrom": 1.389}, "Mg": {"anions_around": 4.646, "median_bond_angstrom": 2.02}}, "largest_force_left_ev_angstrom": 0.046, "structure_from_learned_potential": {"lattice_angstrom": [[11.317, 0.0, 0.0], [0.0, 11.317, 0.0], [0.0, 0.0, 11.317]], "sites_fractional": [["Mg", 0.1616, 0.5367, 0.2997], ["Mg", 0.2667, 0.699, 0.0949], ["Mg", 0.2706, 0.4705, 0.5989], ["O", 0.3513, 0.4536, 0.7673], ["O", 0.619, 0.5029, 0.0054], ["O", 0.5828, 0.5516, 0.7223], ["B", 0.9248, 0.5204, 0.5571], ["O", 0.915, 0.5911, 0.6515], ["O", 0.1502, 0.8186, 0.1313], ["O", 0.649, 0.8774, 0.3816], ["Mg", 0.2765, 0.595, 0.8351], ["Mg", 0.2422, 0.9297, 0.027], ["O", 0.2992, 0.6496, 0.2643], ["O", 0.0046, 0.7069, 0.8305], ["Mg", 0.0373, 0.5374, 0.7602], ["Mg", 0.0683, 0.1589, 0.9511], ["Mg", 0.5947, 0.0965, 0.2198], ["O", 0.2139, 0.296, 0.6425], ["Mg", 0.3299, 0.9995, 0.2927], ["O", 0.5482, 0.8294, 0.6126], ["Mg", 0.5403, 0.2116, 0.4242], ["Mg", 0.8565, 0.1569, 0.531], ["O", 0.2007, 0.0889, 0.6278], ["Mg", 0.4631, 0.9227, 0.7381], ["O", 0.2877, 0.0539, 0.1322], ["O", 0.3668, 0.8012, 0.9965], ["O", 0.6941, 0.4258, 0.5173], ["O", 0.2529, 0.2876, 0.1397], ["Mg", 0.8166, 0.8889, 0.5021], ["O", 0.0434, 0.1987, 0.5539], ["O", 0.4147, 0.5558, 0.5224], ["Mg", 0.1863, 0.0189, 0.7932], ["O", 0.8361, 0.8891, 0.6838], ["Mg", 0.8947, 0.0731, 0.2897], ["O", 0.5838, 0.6756, 0.3653], ["Mg", 0.5478, 0.8085, 0.2359], ["O", 0.7887, 0.2127, 0.703], ["O", 0.3063, 0.4255, 0.2826], ["O", 0.4315, 0.3352, 0.9752], ["O", 0.1561, 0.0112, 0.3352], ["O", 0.1621, 0.2721, 0.3269], ["B", 0.302, 0.7578, 0.3244], ["Mg", 0.6047, 0.1825, 0.6643], ["O", 0.998, 0.7553, 0.4966], ["Mg", 0.3343, 0.1792, 0.0272], ["Mg", 0.2279, 0.3401, 0.8219], ["Mg", 0.4689, 0.678, 0.6444], ["Mg", 0.9035, 0.5658, 0.2015], ["O", 0.8577, 0.8739, 0.977], ["B", 0.3275, 0.8072, 0.8718], ["B", 0.5079, 0.249, 0.9282], ["Mg", 0.7791, 0.9176, 0.1334], ["O", 0.0817, 0.4193, 0.8727], ["O", 0.1795, 0.6031, 0.6847], ["Mg", 0.6827, 0.8269, 0.7291], ["Mg", 0.8308, 0.1742, 0.0518], ["O", 0.6023, 0.9256, 0.1105], ["O", 0.0015, 0.1738, 0.1131], ["B", 0.2411, 0.3273, 0.255], ["O", 0.5132, 0.1483, 0.9954], ["O", 0.8069, 0.3369, 0.0828], ["Mg", 0.6299, 0.0294, 0.9581], ["B", 0.9664, 0.6739, 0.413], ["O", 0.2272, 0.1788, 0.884], ["O", 0.3943, 0.7305, 0.7953], ["O", 0.5757, 0.6895, 0.1009], ["B", 0.8331, 0.161, 0.8055], ["B", 0.6517, 0.7617, 0.4206], ["O", 0.2003, 0.7559, 0.8803], ["Mg", 0.0806, 0.8505, 0.2914], ["Mg", 0.0084, 0.8902, 0.066], ["O", 0.2196, 0.778, 0.4088], ["O", 0.931, 0.9159, 0.2176], ["O", 0.3859, 0.8363, 0.2899], ["Mg", 0.5335, 0.4448, 0.5817], ["Mg", 0.5039, 0.4418, 0.8487], ["O", 0.9106, 0.5664, 0.4429], ["Mg", 0.6554, 0.3895, 0.1661], ["O", 0.6131, 0.2692, 0.281], ["Mg", 0.3556, 0.4323, 0.1037], ["B", 0.1463, 0.1993, 0.6135], ["O", 0.4762, 0.0671, 0.3554], ["Mg", 0.5384, 0.8098, 0.9847], ["Mg", 0.5527, 0.9807, 0.4987], ["Mg", 0.9324, 0.9539, 0.8313], ["O", 0.5057, 0.5046, 0.1777], ["Mg", 0.7902, 0.3823, 0.6609], ["O", 0.9037, 0.5818, 0.028], ["B", 0.5662, 0.5711, 0.0936], ["B", 0.102, 0.7799, 0.8146], ["O", 0.4788, 0.2871, 0.5658], ["Mg", 0.1492, 0.1356, 0.2086], ["O", 0.0851, 0.8704, 0.7354], ["Mg", 0.7914, 0.4629, 0.9719], ["O", 0.7437, 0.7272, 0.4911], ["O", 0.0446, 0.4621, 0.1926], ["O", 0.936, 0.4028, 0.5721], ["O", 0.4787, 0.062, 0.6436], ["Mg", 0.1598, 0.6697, 0.5285], ["Mg", 0.078, 0.4998, 0.0241], ["O", 0.9973, 0.6838, 0.2988], ["Mg", 0.9477, 0.7605, 0.665], ["O", 0.0883, 0.9834, 0.9432], ["O", 0.902, 0.252, 0.3583], ["O", 0.9511, 0.1338, 0.8168], ["O", 0.1457, 0.5037, 0.4667], ["Mg", 0.0493, 0.3425, 0.4472], ["O", 0.5921, 0.9048, 0.8525], ["O", 0.7616, 0.1269, 0.898], ["O", 0.6796, 0.1325, 0.5064], ["B", 0.6911, 0.5707, 0.7787], ["O", 0.7252, 0.6798, 0.8152], ["O", 0.7586, 0.4718, 0.8026], ["Mg", 0.0863, 0.0366, 0.4866], ["Mg", 0.9475, 0.3194, 0.1984], ["Mg", 0.36, 0.1818, 0.6284], ["O", 0.7608, 0.0845, 0.1748], ["O", 0.9177, 0.0145, 0.4559], ["Mg", 0.858, 0.7104, 0.9266], ["Mg", 0.4308, 0.5531, 0.3408], ["Mg", 0.7496, 0.3322, 0.3731], ["Mg", 0.7259, 0.5671, 0.4172], ["O", 0.5572, 0.2716, 0.8209], ["O", 0.7646, 0.4828, 0.2719], ["O", 0.253, 0.5469, 0.0171], ["O", 0.3223, 0.9295, 0.839]]}, "structure_after_r2scan": {"lattice_angstrom": [[11.248, -0.174, -0.14], [-0.174, 11.807, -0.029], [-0.14, -0.029, 10.699]], "sites_fractional": [["Mg", 0.1511, 0.5466, 0.2942], ["Mg", 0.2564, 0.718, 0.122], ["Mg", 0.2394, 0.4751, 0.5675], ["O", 0.3542, 0.4575, 0.8837], ["O", 0.6285, 0.5161, 0.0114], ["O", 0.5682, 0.548, 0.7343], ["B", 0.9582, 0.5019, 0.5016], ["O", 0.9296, 0.5453, 0.6244], ["O", 0.1567, 0.8462, 0.1385], ["O", 0.6538, 0.872, 0.4173], ["Mg", 0.2726, 0.599, 0.8638], ["Mg", 0.2545, 0.9377, 0.0258], ["O", 0.291, 0.6644, 0.3007], ["O", 0.0011, 0.7096, 0.8008], ["Mg", 0.0456, 0.5436, 0.7554], ["Mg", 0.0824, 0.1471, 0.9447], ["Mg", 0.5973, 0.1009, 0.1984], ["O", 0.2256, 0.3123, 0.647], ["Mg", 0.3334, 0.001, 0.2959], ["O", 0.5501, 0.7945, 0.5985], ["Mg", 0.5495, 0.2132, 0.4226], ["Mg", 0.8518, 0.1654, 0.5119], ["O", 0.2046, 0.1093, 0.6315], ["Mg", 0.4623, 0.9027, 0.7345], ["O", 0.2886, 0.0667, 0.1314], ["O", 0.3662, 0.7921, 0.0066], ["O", 0.6768, 0.4369, 0.508], ["O", 0.2647, 0.3084, 0.1338], ["Mg", 0.8268, 0.888, 0.495], ["O", 0.0499, 0.2161, 0.5517], ["O", 0.4002, 0.5328, 0.5319], ["Mg", 0.1951, 0.0036, 0.7764], ["O", 0.8395, 0.8778, 0.6824], ["Mg", 0.8951, 0.0722, 0.2673], ["O", 0.5655, 0.6807, 0.3971], ["Mg", 0.5558, 0.809, 0.2646], ["O", 0.8134, 0.2399, 0.6862], ["O", 0.2908, 0.4427, 0.2983], ["O", 0.4936, 0.3223, 0.0293], ["O", 0.1597, 0.0179, 0.3417], ["O", 0.178, 0.2697, 0.3291], ["B", 0.3062, 0.7722, 0.3536], ["Mg", 0.6164, 0.1743, 0.6808], ["O", 0.9872, 0.7598, 0.491], ["Mg", 0.3485, 0.1916, 0.0385], ["Mg", 0.2258, 0.3475, 0.8349], ["Mg", 0.4544, 0.6561, 0.6485], ["Mg", 0.897, 0.5549, 0.2133], ["O", 0.861, 0.8637, 0.9711], ["B", 0.3233, 0.8037, 0.8771], ["B", 0.5316, 0.2378, 0.9496], ["Mg", 0.7762, 0.9045, 0.1281], ["O", 0.0835, 0.4294, 0.8721], ["O", 0.1951, 0.5979, 0.6844], ["Mg", 0.6855, 0.8141, 0.7274], ["Mg", 0.8359, 0.1671, 0.0067], ["O", 0.5993, 0.9167, 0.1242], ["O", 0.0068, 0.1623, 0.1074], ["B", 0.2459, 0.34, 0.2566], ["O", 0.5257, 0.1315, 0.0028], ["O", 0.8022, 0.3208, 0.0517], ["Mg", 0.6353, 0.0152, 0.9564], ["B", 0.9747, 0.6815, 0.3964], ["O", 0.2412, 0.1875, 0.884], ["O", 0.3856, 0.736, 0.7897], ["O", 0.6006, 0.693, 0.1198], ["B", 0.8273, 0.1669, 0.7825], ["B", 0.6245, 0.7642, 0.486], ["O", 0.1934, 0.7558, 0.8846], ["Mg", 0.0841, 0.8624, 0.304], ["Mg", 0.0118, 0.8999, 0.065], ["O", 0.2327, 0.8055, 0.444], ["O", 0.9265, 0.9112, 0.2236], ["O", 0.3877, 0.8434, 0.2996], ["Mg", 0.5259, 0.4312, 0.5844], ["Mg", 0.5226, 0.4333, 0.8774], ["O", 0.8997, 0.5862, 0.4078], ["Mg", 0.6297, 0.3808, 0.1505], ["O", 0.6258, 0.2627, 0.2738], ["Mg", 0.3488, 0.4537, 0.0813], ["B", 0.156, 0.2183, 0.6135], ["O", 0.4849, 0.0718, 0.3446], ["Mg", 0.5382, 0.803, 0.001], ["Mg", 0.5643, 0.9992, 0.4902], ["Mg", 0.9201, 0.953, 0.8243], ["O", 0.4937, 0.5221, 0.1769], ["Mg", 0.8057, 0.4056, 0.6364], ["O", 0.9083, 0.5791, 0.0285], ["B", 0.5774, 0.5801, 0.106], ["B", 0.1045, 0.7776, 0.7982], ["O", 0.4868, 0.2734, 0.5767], ["Mg", 0.1558, 0.139, 0.2146], ["O", 0.1205, 0.8549, 0.7047], ["Mg", 0.7921, 0.4629, 0.9714], ["O", 0.738, 0.7181, 0.5279], ["O", 0.0269, 0.4436, 0.2051], ["O", 0.9006, 0.3944, 0.4844], ["O", 0.4819, 0.0463, 0.6508], ["Mg", 0.1527, 0.7351, 0.5778], ["Mg", 0.0661, 0.4988, 0.0333], ["O", 0.0335, 0.6861, 0.2879], ["Mg", 0.8796, 0.7089, 0.6437], ["O", 0.0864, 0.9809, 0.9203], ["O", 0.8934, 0.2323, 0.3315], ["O", 0.934, 0.1371, 0.8395], ["O", 0.0867, 0.4949, 0.4676], ["Mg", 0.0361, 0.3256, 0.4096], ["O", 0.5945, 0.8833, 0.8551], ["O", 0.7304, 0.1133, 0.8365], ["O", 0.6796, 0.1295, 0.5129], ["B", 0.6867, 0.5632, 0.7718], ["O", 0.7442, 0.6672, 0.7904], ["O", 0.7479, 0.4663, 0.7946], ["Mg", 0.0841, 0.0556, 0.4911], ["Mg", 0.9351, 0.3042, 0.1722], ["Mg", 0.3736, 0.1763, 0.6569], ["O", 0.7613, 0.0712, 0.1248], ["O", 0.9176, 0.0234, 0.4555], ["Mg", 0.8686, 0.7054, 0.9246], ["Mg", 0.4251, 0.5634, 0.3481], ["Mg", 0.7584, 0.3507, 0.3653], ["Mg", 0.7107, 0.5774, 0.4127], ["O", 0.5492, 0.2665, 0.8284], ["O", 0.7431, 0.4855, 0.2532], ["O", 0.2227, 0.5693, 0.0584], ["O", 0.3261, 0.9244, 0.8484]]}, "run_times": ["r²SCAN and HSE06 on the channel's crystal in our DFT code (4 atoms): 11 s on 16 vCPUs (Intel Xeon).", "melt, quench and vibrations of the glass with PET-MAD, 6 runs (126 atoms): 6,034 to 6,308 s each on 4 vCPUs (AMD EPYC).", "r²SCAN relaxation of the glass in our DFT code, 6 runs (126 atoms): 166 to 426 s each on 16 vCPUs (AMD EPYC).", "levels of the glass in our DFT code, once with HSE06 and twice with dielectric-dependent PBE0, 6 runs (126 atoms): 263 to 606 s each on 16 vCPUs (AMD EPYC, Intel Xeon).", "melt and quench of the insulator on the channel with PET-MAD, 10 runs (324 atoms): 1,649 to 8,373 s each on 16 vCPUs (AMD EPYC).", "r²SCAN relaxation of the stack in our DFT code, 10 runs (414 atoms): 363 to 1,148 s each on 16 vCPUs (AMD EPYC, Intel Xeon)."]}